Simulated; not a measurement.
{"formula": "NbV2Rh", "space_group": "Ama2", "property": "orbital make-up of the electronic states", "method": {"name": "r²SCAN, with Löwdin's projections of the states", "program": "our DFT code", "known_error": "In our tests on 61 crystals, our DFT code and VASP agreed within 0.05 eV on a centre and 1 point on a share nine times in ten, but another choice of orbitals often changes a share by 10 to 60% of itself, and typically moves a centre by 0.1 eV, or by 0.3 for an early metal's d and 0.7 for a metal's p."}, "notes": ["Our DFT code projects the states on free atoms' orbitals, made orthogonal by Löwdin's method, and our own script averages over energy, so counts and shares are approximate.", "A shell's centre is the mean energy of the middle 80% of its filled states, over all its element's atoms, and its marks are the means around their 10% and 90% points. Its count includes its share of the bonds, so a formally empty shell has one too.", "Energies are from the Fermi level, and states are counted down to −12 eV, or −17 for Nb 4d and V 3d. A shell may have gaps between its marks, so its centre is a mean and needn't be a level. Weight in a distant band can pull a mark far out, and the centre too.", "Densities of states are of both spins, and are converged to about 5%, except beside narrow peaks and in dips. Those at the Fermi level are averaged over about 0.1 eV, so beside a steep edge they take in its tail.", "The rest of the states lies in shells that aren't named, such as most elements' outer s, or in no orbital, as between the atoms. Most metals' empty p shells aren't projected on, so their neighbours' counts and shares take in part of that weight."], "structure": {"cell": {"a": 4.883, "b": 6.938, "c": 6.922}, "sites": [["Nb", "4b", 0.25, 0.1291, 0], ["V", "4a", 0, 0, 0.378], ["V", "4b", 0.25, 0.3781, 0.2474], ["Rh", "4b", 0.25, 0.2456, 0.6241]], "relaxed_in": "r²SCAN", "starting_structure": "a calculated one from the Open Quantum Materials Database"}, "values": {"filled_shells": {"Nb 4d": {"electrons_per_atom": 4.3, "centre_eV": -2.48, "lower_mark_eV": -4.6, "upper_mark_eV": -0.8}, "V 3d": {"electrons_per_atom": 3.9, "centre_eV": -1.76, "lower_mark_eV": -4.1, "upper_mark_eV": -0.5}, "Rh 4d": {"electrons_per_atom": 8.1, "centre_eV": -3.58, "lower_mark_eV": -4.6, "upper_mark_eV": -1.7}}, "states_at_the_fermi_level_per_eV_per_atom": 0.57, "mean_states_per_eV_per_atom_in_ranges_from_the_fermi_level": {"−1.5 to 0 eV": 1.12, "−0.3 to 0 eV": 0.59, "0 to 0.3 eV": 1.15, "0 to 1.5 eV": 1.1}, "shares_at_the_fermi_level_percent": {"V 3d": 61, "Nb 4d": 17, "Rh 4d": 13, "the rest": 9}, "states_at_the_fermi_level_per_eV_per_atom_of_its_element": {"Nb 4d": 0.39, "V 3d": 0.69, "Rh 4d": 0.3}}, "ground_state": {"method": "r²SCAN", "program": "our DFT code", "energy_above_hull_meV_per_atom": 48, "magnetic_order": "none"}, "notes_on_the_results": {"notes": ["Within 1.5 eV of the Fermi level the density of states, per eV and atom and averaged over about 0.1 eV, is highest (1.61) at +0.35 eV. It stays above half of that from +0.08 to +1.08 eV. Within 1.5 eV of the Fermi level it is lowest (0.52) at −0.10 eV."]}, "run_times": {"this_property": ["Our DFT code, r²SCAN single point with density of states (8 atoms, 7×7×7 k-mesh, 14×14×14 k-mesh for the density of states): 33 s on 16 vCPUs (AMD EPYC)."]}}